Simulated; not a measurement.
{"formula": "Mg5TiIr6", "space_group": "Immm", "property": "plasma frequency and Fermi velocity", "method": {"name": "r²SCAN", "program": "The DFT code and BoltzTraP2 26.3.1", "known_error": "In our tests on 28 metals, its plasma frequencies missed the measured ones by 13% in the median and were mostly too high, most of all in the magnets Fe and FeSn, at 1.7 and 2.6 times the measured."}, "notes": ["BoltzTraP2 interpolated the bands from 1331 irreducible k-points. The sums over the Fermi surface are at 300 K, without spin–orbit coupling. The plasma frequency is Drude's, unscreened. All electrons are taken to have one mean free path λ, which isn't calculated. Correlations that make electrons heavier are left out."], "structure": {"cell": {"a": 4.359, "b": 6.19, "c": 13.064}, "sites": [["Mg", "2a", 0, 0, 0], ["Mg", "4i", 0, 0, 0.3302], ["Mg", "4j", 0.5, 0, 0.1664], ["Ti", "2d", 0.5, 0, 0.5], ["Ir", "4h", 0, 0.243, 0.5], ["Ir", "8l", 0, 0.254, 0.1635]], "relaxed_in": "r²SCAN", "starting_structure": "a calculated one from the Alexandria database"}, "values": {"plasma_frequency_eV": 5.62, "rms_fermi_velocity_1e5_m_per_s": 7.41, "resistivity_times_mean_free_path_1e-16_ohm_m2": 12.2, "lowest_plasma_frequency_eV": 4.65, "highest_plasma_frequency_eV": 6.58, "resistivity_times_mean_free_path_along_best_axis_1e-16_ohm_m2": 9.26, "resistivity_times_mean_free_path_along_worst_axis_1e-16_ohm_m2": 17.0}, "ground_state": {"method": "r²SCAN", "program": "dft", "energy_above_hull_meV_per_atom": 40, "magnetic_order": "none"}, "notes_on_the_results": {"notes": ["The plasma frequency is 6.58 eV along b, 5.46 along a and 4.65 along c, with a root mean square of 5.62. On their own k-mesh, these sums have 0.32 states per eV and atom at the Fermi level.", "The resistivity times λ is 9.26 × 10⁻¹⁶ Ω m² along b, 12.8 along a and 17.0 along c, with a harmonic mean of 12.2."]}, "run_times": {"this_property": ["r²SCAN single point with band energies, 8 runs (12 atoms, 243 k-points): from 7 s (bands at 77 k-points) to 29 s (bands at 666 k-points) on 16 vCPUs (AMD EPYC), summing to 2.4 min.", "BoltzTraP2, band interpolation and Boltzmann transport, 4 runs (12 atoms): from 9 s (7 bands, 77 irreducible k-points) to 19 s (8 bands, 1,331 irreducible k-points) on 4 vCPUs (AMD EPYC), summing to 55 s.", "Together these used 42 vCPU-minutes."]}}